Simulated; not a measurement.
{"formula": "CrV3O9", "space_group": "C2/c", "property": "refractive index and optical absorption", "method": {"name": "r²SCAN+U by independent particles, moved to HSE06's gap, without excitons, local fields, phonons or spin–orbit coupling", "program": "dft", "known_error": "We have no test on magnets, and in our tests on 54 other crystals with direct gaps over 1.2 eV, it missed the refractive index measured below the gap by 3% on average."}, "notes": ["In a magnet one shift for all transitions is crude, and those within an ion's own shell, which colour many such crystals, are missing.", "The onsets share the error of HSE06's gap. In our tests on 44 magnetic insulators of 3d metals, HSE06 missed the measured gap, mostly an edge of absorption, by 0.7 eV on average, and was usually too wide.", "Coordinates of k are in the reciprocal axes of the conventional cell.", "The remaining notes are on the crystal's structure and ground state.", "In our tests on oxides, the gap in r²SCAN with a U missed measured ones by 0.5 eV on average, and was about as often too wide as too narrow.", "r²SCAN+U can choose the wrong magnetic order, or give one to a crystal that really has none."], "values": {"refractive_index_at_long_wavelengths": 2.08, "electronic_permittivity": 4.35, "refractive_index_at_589_nm": 2.18, "refractive_index_at_589_nm_by_polarisation": {"along b": 2.17, "at 22° from c": 2.18, "at 58° from a": 2.2}, "birefringence_at_long_wavelengths": 0.039, "birefringence_at_589_nm": 0.038, "abbe_number": 14, "onset_of_direct_absorption_at_1_per_μm_eV": 3.32, "onset_above_band_gap_eV": 0.18, "onset_of_direct_absorption_at_10_per_μm_eV": 3.56, "direct_absorption_at_589_nm_per_μm": 0, "efficiency_of_an_ideal_solar_cell_0.5_μm_thick_by_direct_absorption_percent": 2.0}, "structure": {"cell": {"a": 13.934, "b": 6.939, "c": 9.947, "beta": 125.88}, "sites": [["Cr", "4c", 0.25, 0.25, 0], ["V", "4e", 0, 0.4809, 0.25], ["V", "8f", 0.1233, 0.1024, 0.1819], ["O", "4a", 0, 0, 0], ["O", "8f", 0.0745, 0.3309, 0.1967], ["O", "8f", 0.1003, 0.3832, 0.9093], ["O", "8f", 0.1645, 0.0346, 0.8443], ["O", "8f", 0.2339, 0.1266, 0.1638]], "relaxed_in": "r²SCAN+U (U = 1 eV on Cr and 1 eV on V)", "starting_structure": "a calculated one from the Alexandria database"}, "ground_state": {"method": "r²SCAN+U", "program": "dft", "energy_above_hull_meV_per_atom": 16, "magnetic_order": "antiferromagnetic"}, "notes_on_the_results": {"notes": ["Every transition is moved up by 1.23 eV, which makes the least direct gap 3.30 eV, as in HSE06. The band gap in HSE06 is 3.14 eV, and without phonons nothing is absorbed between the two.", "The transition across r²SCAN+U's least direct gap, at a point near k = (0.22, 0.15, 0.22), is weak: its Kane energy 2|p|²/m is 0.03 eV, as a mean over polarisations. No transition at that point up to 3.0 eV higher has a mean Kane energy of 1 eV.", "Some polarisation reaches 1 per μm at 3.30 eV, and at 3.44 eV all of them do, a spread of 0.14 eV. The first polarisation lies at 21° from c and the last at 3° from a, 78° apart.", "Up to 10 eV, the mean ε₂, smoothed, has peaks of 6.2 at 5.2 eV and 4.2 at 8.0 eV.", "Sunlight (AM1.5G) offers 1.2 mA/cm² above the band gap of 3.14 eV, of which a film 500 nm thick on a mirror, with no reflection at its front, absorbs 0.8 by direct transitions. With only the radiative loss of a perfect absorber with that gap, a film's efficiency would be 2.0%."]}, "run_times": {"this_property": ["HSE06 single point with band energies (26 atoms, 3×3×3 k-mesh, bands at 7 k-points, spin-polarised): 2.1 min on 16 vCPUs (AMD EPYC).", "r²SCAN+U single point with independent-particle optics, 2 runs (26 atoms, 108 k-points, spin-polarised): 1.9 min (1 k-point for the optics, 78 empty bands) and 43 min (122 empty bands) on 16 vCPUs (AMD EPYC).", "Together these used 13 vCPU-hours."]}}